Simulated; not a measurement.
{"formula": "Ba2ScGaS5", "space_group": "Cmc2_1", "property": "phonon spectrum", "method": {"name": "harmonic phonons by finite displacements in r²SCAN+rVV10", "program": "The DFT code for the forces and phonopy 4.13 for the dynamical matrices, with our own scripts for the force constants, their interpolation and the sums", "known_error": "In our tests of r²SCAN on insulators without moments, the highest optical frequency at Γ, without any longitudinal shift, was typically 1.3% from the measured one (91 crystals) and the entropy at 298 K 1.2% (62), with nine in ten within about 6 and 4%, but one soft polar mode was 30% too low. Those tests had phonopy's usual interpolation, and not this one, which hasn't been tested against measurement. It's least sure for the softest sound waves, which it can make too stiff or too soft, and so for the displacements, above all in layers, chains or molecules."}, "notes": ["The force constants are from frozen waves at 6 distinct wavevectors, on a superlattice that is at least 7 Å across.", "The LO–TO splitting is from Born charges and ε∞ found by perturbation theory with r²SCAN.", "The optical frequencies at Γ are without the shift of the longitudinal modes.", "On a superlattice under 10 Å across the displacements may be off by 5% or more, since it has few of the long waves on which they rest.", "The sums over the modes are given whether or not the crystal survives to each temperature, and leave out anharmonicity and thermal expansion.", "An instability between the calculated wavevectors could be missed, as could a weak one to a uniform strain.", "The Debye temperature is that of a Debye spectrum with the same mean frequency, and can lie far from the usual one, which rests on the sound waves.", "Wavevectors q are in the reciprocal axes of the conventional cell. After ≡ comes the shortest equivalent one.", "The remaining notes are on the crystal's structure and ground state.", "The gap in r²SCAN+rVV10 is typically 20 to 30% too narrow, by our tests."], "structure": {"cell": {"a": 3.939, "b": 17.882, "c": 12.702}, "sites": [["Ba", "4a", 0, 0.1199, 0], ["Ba", "4a", 0, 0.1321, 0.3676], ["Sc", "4a", 0, 0.2083, 0.662], ["Ga", "4a", 0, 0.4392, 0.2514], ["S", "4a", 0, 0.0513, 0.6503], ["S", "4a", 0, 0.2945, 0.0319], ["S", "4a", 0, 0.3141, 0.304], ["S", "4a", 0, 0.3449, 0.6809], ["S", "4a", 0, 0.5002, 0.4036]], "relaxed_in": "r²SCAN+rVV10", "starting_structure": "a calculated one from the Alexandria database"}, "values": {"has_imaginary_modes": false, "highest_frequency_cm-1": 397, "optical_frequencies_at_gamma_cm-1": [46, 56, 57, 66, 73, 76, 76, 84, 84, 88, 88, 91, 94, 110, 112, 115, 117, 134, 137, 151, 162, 175, 177, 185, 188, 189, 190, 196, 197, 197, 201, 225, 228, 230, 231, 238, 252, 266, 274, 276, 276, 283, 292, 303, 308, 320, 322, 323, 341, 378, 395], "highest_longitudinal_frequency_at_gamma_cm-1": 397, "frequencies_at_zone_boundary_cm-1": {"q = (1, 0, 0) ≡ (0, 1, 0)": [26, 49, 49, 49, 50, 51, 70, 70, 74, 74, 77, 83, 84, 85, 86, 94, 109, 116, 117, 120, 137, 139, 153, 164, 175, 176, 182, 182, 189, 191, 196, 198, 199, 202, 227, 230, 230, 236, 243, 255, 267, 276, 276, 281, 282, 286, 306, 309, 321, 334, 339, 370, 379, 397], "q = (0, 0, 1/2)": [28, 28, 40, 40, 51, 51, 72, 72, 75, 75, 78, 78, 86, 86, 95, 95, 112, 112, 116, 116, 143, 143, 156, 156, 176, 176, 186, 186, 189, 189, 197, 197, 201, 201, 228, 228, 230, 230, 249, 249, 274, 274, 276, 276, 288, 288, 311, 311, 322, 322, 340, 340, 393, 393], "q = (1, 0, 1/2) ≡ (0, 1, 1/2)": [35, 35, 55, 55, 57, 57, 62, 62, 73, 73, 80, 80, 88, 88, 91, 91, 108, 108, 118, 118, 140, 140, 157, 157, 176, 176, 182, 182, 190, 190, 197, 197, 200, 200, 230, 230, 233, 233, 247, 247, 276, 276, 277, 277, 283, 283, 306, 306, 327, 327, 353, 353, 392, 392], "q = (1/2, 1/2, 0)": [58, 59, 68, 70, 79, 79, 88, 88, 93, 94, 106, 107, 118, 121, 123, 127, 134, 136, 147, 148, 161, 161, 171, 171, 176, 177, 200, 203, 206, 206, 217, 217, 224, 224, 230, 230, 236, 238, 241, 244, 268, 269, 274, 276, 278, 279, 302, 304, 315, 317, 319, 321, 366, 369], "q = (1/2, 1/2, 1/2)": [59, 59, 69, 69, 79, 79, 88, 88, 95, 95, 104, 104, 118, 118, 126, 126, 136, 136, 148, 148, 161, 161, 171, 171, 177, 177, 201, 201, 206, 206, 217, 217, 224, 224, 230, 230, 236, 236, 243, 243, 269, 269, 275, 275, 279, 279, 303, 303, 315, 315, 320, 320, 368, 368]}, "dispersion_cm-1": {"(ζ, 0, 0)": {"ζ = 0": [0, 0, 0, 46, 56, 57, 66, 73, 76, 76, 84, 85, 88, 89, 91, 94, 110, 112, 115, 117, 134, 137, 151, 162, 175, 180, 185, 189, 190, 190, 196, 197, 201, 210, 225, 228, 231, 238, 252, 266, 267, 274, 276, 283, 292, 303, 308, 320, 323, 323, 341, 341, 378, 395], "ζ = 1/2*": [58, 59, 68, 70, 79, 79, 88, 88, 93, 94, 106, 107, 119, 120, 123, 127, 133, 136, 147, 148, 161, 161, 171, 171, 176, 177, 200, 203, 206, 206, 216, 218, 224, 224, 227, 234, 236, 237, 241, 243, 268, 269, 275, 275, 278, 279, 302, 304, 315, 316, 319, 322, 366, 369], "ζ = 1": [26, 49, 49, 49, 50, 51, 70, 70, 74, 74, 77, 83, 84, 85, 86, 94, 109, 116, 117, 120, 137, 139, 153, 164, 175, 176, 182, 182, 189, 191, 196, 198, 199, 202, 227, 230, 230, 236, 243, 255, 267, 276, 276, 281, 282, 286, 306, 309, 321, 334, 339, 370, 379, 397]}, "(0, ζ, 0)": {"ζ = 0": [0, 0, 0, 46, 56, 58, 66, 73, 76, 78, 84, 84, 88, 89, 91, 99, 112, 112, 115, 117, 137, 137, 151, 164, 175, 177, 186, 188, 189, 190, 196, 197, 197, 201, 225, 229, 231, 231, 252, 256, 266, 276, 276, 282, 283, 294, 303, 308, 320, 323, 337, 371, 378, 397], "ζ = 1/2*": [19, 27, 35, 45, 56, 58, 65, 71, 73, 74, 84, 84, 86, 87, 92, 98, 106, 116, 117, 118, 136, 139, 152, 164, 175, 177, 184, 186, 189, 190, 197, 198, 198, 201, 227, 230, 231, 232, 248, 256, 266, 276, 276, 282, 283, 288, 305, 308, 322, 331, 336, 370, 379, 397], "ζ = 1": [26, 49, 49, 49, 50, 51, 70, 70, 74, 74, 77, 83, 84, 85, 86, 94, 109, 116, 117, 120, 137, 139, 153, 164, 175, 176, 182, 182, 189, 191, 196, 198, 199, 202, 227, 230, 230, 236, 243, 255, 267, 276, 276, 281, 282, 286, 306, 309, 321, 334, 339, 370, 379, 397]}, "(0, 0, ζ)": {"ζ = 0": [0, 0, 0, 48, 56, 57, 66, 73, 76, 76, 84, 85, 88, 91, 93, 94, 110, 113, 115, 117, 134, 147, 151, 162, 175, 177, 185, 188, 189, 190, 197, 197, 201, 202, 228, 229, 229, 231, 238, 259, 271, 274, 276, 276, 286, 292, 308, 316, 321, 323, 337, 341, 391, 395], "ζ = 1/4*": [14, 21, 27, 41, 56, 60, 63, 71, 75, 81, 81, 82, 86, 88, 94, 94, 111, 113, 116, 117, 137, 146, 152, 160, 175, 177, 185, 188, 189, 190, 197, 197, 201, 202, 228, 229, 230, 230, 242, 256, 272, 274, 276, 276, 287, 291, 309, 314, 321, 322, 338, 341, 391, 394], "ζ = 1/2": [28, 28, 40, 40, 51, 51, 72, 72, 75, 75, 78, 78, 86, 86, 95, 95, 112, 112, 116, 116, 143, 143, 156, 156, 176, 176, 186, 186, 189, 189, 197, 197, 201, 201, 228, 228, 230, 230, 249, 249, 274, 274, 276, 276, 288, 288, 311, 311, 322, 322, 340, 340, 393, 393]}}, "density_of_states": {"bin_width_cm-1": 20, "percent_of_modes": [0, 1, 5, 9, 9, 7, 6, 6, 5, 7, 7, 9, 4, 8, 4, 5, 5, 1, 2, 1]}, "mean_frequency_cm-1": 189, "mean_frequency_by_element_cm-1": {"Ba": 93, "Sc": 207, "Ga": 174, "S": 226}, "debye_temperature_of_the_mean_frequency_K": 362, "widest_gap_cm-1": 0, "zero_point_energy_meV_per_atom": 35.1, "vibrational_free_energy_meV_per_atom": {"50 K": 35, "100 K": 31, "200 K": 13, "298 K": -15, "600 K": -144, "1000 K": -373}, "vibrational_entropy_J_per_K_mol_atoms": {"50 K": 3.5, "100 K": 10.6, "200 K": 23.1, "298 K": 31.9, "600 K": 48.6, "1000 K": 61.1}, "isochoric_heat_capacity_J_per_K_mol_atoms": {"50 K": 6.6, "100 K": 14.3, "200 K": 21.0, "298 K": 23.0, "600 K": 24.4, "1000 K": 24.8}, "isochoric_specific_heat_at_298_K_J_per_g_K": 0.376, "mean_on_site_force_constant_N_per_m": {"Ba": 84, "Sc": 131, "Ga": 167, "S": 107}, "rms_displacement_along_one_axis_at_298_K_Å": {"Ba": 0.1, "Sc": 0.092, "Ga": 0.098, "S": 0.098}, "rms_displacement_along_one_axis_at_0_K_Å": {"Ba": 0.039, "Sc": 0.047, "Ga": 0.044, "S": 0.053}, "rms_displacement_by_axis_at_298_K_Å": {"Ba": {"a": 0.085, "b": 0.108, "c": 0.106}, "Sc": {"a": 0.086, "b": 0.095, "c": 0.094}, "Ga": {"a": 0.09, "b": 0.099, "c": 0.104}, "S": {"a": 0.092, "b": 0.101, "c": 0.101}}}, "ground_state": {"method": "r²SCAN+rVV10", "program": "dft", "energy_above_hull_meV_per_atom": 17, "magnetic_order": "none"}, "notes_on_the_results": {"notes": ["For the interpolation, each force constant, apart from the dipoles' part, which is summed by Ewald's method, is shared among its pair's periodic images, with weights that fall as the seventh power of their distance, and the shares are then adjusted to meet Born and Huang's conditions of rotational invariance and zero stress. That leaves the modes at the superlattice's own wavevectors as they were calculated.", "The zone's boundary is listed only where a wave doubles the cell. The softest mode there has 69% of its kinetic energy on Ba and 20% on S, and moves the atoms mostly along c. Ba moves furthest.", "The spectrum has no gap wider than 6 cm⁻¹.", "The dispersion's lines are in the reciprocal axes of the conventional cell, and run from Γ up to the wave that doubles the primitive cell. A point with * is interpolated, which is least sure for the lowest branches, and can make a real mode imaginary, or an imaginary one real. At ζ = 0 the longitudinal modes have their shift for that direction. On a superlattice under 10 Å across, a low mode with * can be off by half or more, as one was in our test of HfVGe."]}, "run_times": {"this_property": ["r²SCAN+rVV10 single point, 145 runs: from 15 s (18 atoms, 80 k-points) to 46 s (36 atoms, 40 k-points) on 16 vCPUs (AMD EPYC), summing to 71 min.", "r²SCAN DFPT permittivity and Born charges with their ground state (18 atoms, 40 k-points, further k-points of its own for the field's response): 28 s on 16 vCPUs (AMD EPYC).", "phonopy, phonon spectrum and thermal properties from given force constants (18 atoms): 5 s on 4 vCPUs (Intel Xeon).", "phonopy, phonon spectrum and thermal properties from given force constants (18 atoms): 30 s on 1 vCPU (Intel Xeon).", "phonopy, phonon density of states from given force constants (18 atoms): 8 s on 1 vCPU (Intel Xeon).", "phonopy, phonon dispersion from given force constants (18 atoms): 1 s on 1 vCPU (Intel Xeon).", "Together these used 19 vCPU-hours."]}}